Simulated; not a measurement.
{"formula": "Ca2PdGe3", "space_group": "P6/mmm", "property": "optical response and colour of a metal", "method": {"name": "r²SCAN", "program": "dft", "known_error": "In our tests on 21 metals, its reflectance near 633 nm missed the measured one by 4 percentage points in the median, but by 19 to 28 in copper, TiN and AuAl₂, and in an earlier test by 38 in VN."}, "notes": ["The spectrum is that of independent particles, without local fields or spin–orbit coupling. The free electrons' damping isn't calculated, but taken as 0.1 eV. The transitions between bands are smeared by 0.1 eV, and their lifetimes, which would smooth peaks and dips, are left out.", "A reflectance is a flat surface's at normal incidence, and the colour is that of its mirror reflection in daylight. They and ε are means over polarisations. The film is free-standing and has that mean ε, and the sunlight is AM1.5G. The sphere is far smaller than the wavelength, and a value for a range is a mean over photon energy.", "The lowest plasmon is taken as the first energy at which ε₁ rises through zero with an ε₂ under 2, or under 5 if that zero is sharp. The strongest peak of energy loss can lie far higher."], "values": {"unscreened_plasma_energy_of_free_electrons_eV": 3.37, "least_unscreened_plasma_energy_over_polarisations_eV": 2.98, "polarisation_of_plasmon_and_onset": "along c", "lowest_plasmon_eV": 1.34, "interband_onset_eV": null, "width_of_clear_window_above_plasmon_eV": 0.0, "reflectance_percent": {"450 nm": 47, "550 nm": 44, "633 nm": 37, "650 nm": 36}, "permittivity_at_633_nm": {"ε1": 10, "ε2": 12}, "interband_ε2": {"0.5 eV": 24, "0.75 eV": 17, "1 eV": 12, "1.25 eV": 11, "1.5 eV": 11, "2 eV": 12, "3 eV": 14, "5 eV": 7.2}, "colour_CIELAB": {"L*": 72, "a*": -5, "b*": -4, "C*": 7}, "sunlight_absorbed_by_an_opaque_piece_percent": 54, "daylight_through_a_10_nm_film_percent": 26, "width_of_hyperbolic_range_eV": 0.0, "absorption_of_a_small_sphere_in_water_um2_per_um3": {"400 to 700 nm": 11, "700 to 1350 nm": 10}, "mean_interband_ε2_from_800_to_2500_nm": 14}, "structure": {"cell": {"a": 8.489, "c": 4.2}, "sites": [["Ca", "1a", 0, 0, 0], ["Ca", "3f", 0.5, 0, 0], ["Pd", "2d", "1/3", "2/3", 0.5], ["Ge", "6m", 0.1665, 0.333, 0.5]], "relaxed_in": "r²SCAN", "starting_structure": "a calculated one from the Open Quantum Materials Database"}, "ground_state": {"method": "r²SCAN", "program": "dft", "energy_above_hull_meV_per_atom": 0, "magnetic_order": "none"}, "notes_on_the_results": {"notes": ["The free electrons' plasma energy is 3.37 eV (3.0 across c and 4.0 along c). The plasmon is given for light polarised along c, where the crystal conducts best. With the transitions between bands, the lowest plasmon lies at 1.34 eV, where that polarisation's ε₁ rises through zero and ε₂, with the free electrons' part, is 1.7. By axis, the lowest plasmons are: none under 8 eV (a zero at 0.81 eV is too damped) across c and 1.34 eV along c.", "Up to 8 eV, the mean ε₂ of the transitions between bands has a local peak of 19 at 2.4 eV. For light polarised along c, the ε₂ of the transitions between bands is already over 1 at 0.3 eV, the lowest energy that is looked at, so no onset is given. But it falls under 1 higher up. Counting only energies below 5 eV, it stays there longest from 0.57 eV, and that stretch ends at 1.34 eV. It stays under 1 from the plasmon up to 1.34 eV, which is a clear window of 0.00 eV, less than the transitions are smeared by.", "At 633 nm, by axis, ε is 13 + 17i across c and 6.4 + 1.9i along c. Depending on the polarisation, it reflects 46% across c and 20% along c, a contrast of 26 points.", "Between 0.5 and 5 eV, a small sphere of it in water absorbs with its most prominent peak at 1.16 eV, where its cross-section for each volume is 32 μm² per μm³ and ε is −3.5 + 1.5i for the polarisation that absorbs most. By 5 eV that cross-section has risen further, to 58. The sphere's plasmon needs ε₁ near −3.5 and a small ε₂.", "From 2.51 eV to 6.33 eV, ε₁ is negative for one polarisation and positive for another, and that is the widest of several such stretches. But to count as hyperbolic it has to be larger in size than ε₂ in both, and no such range is 0.05 eV wide. Within that stretch it comes nearest at 5.56 eV, where ε is −2.7 + 6.2i across c and 2.4 + 5.2i along c."]}, "run_times": {"this_property": ["r²SCAN single point with independent-particle optics (12 atoms, 250 k-points, 105 empty bands): 44 min on 4 vCPUs (AMD EPYC)."]}}